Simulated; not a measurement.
{"formula": "C9H9N5O3", "space_group": "Cc", "property": "refractive index and optical absorption", "method": {"name": "r²SCAN+rVV10 by independent particles, moved to HSE06's gap, without excitons, local fields, phonons or spin–orbit coupling", "program": "dft", "known_error": "In our tests on three crystals of molecules or rare-gas atoms the refractive index was 6 to 9% too high, partly because their relaxed cells are denser than the measured ones."}, "notes": ["Local fields, which are strong in a molecule or a molecular ion, would lower the index most along its bonds, and can halve the birefringence, though they hardly changed a carbonate's.", "The onsets rest on HSE06's gap, which is too narrow in such crystals, and leave out excitons, which lower a real edge and so take back much of that error, or reverse it. In our two tests, that gap lay 0.3 and 0.4 eV above the measured edge of absorption.", "Coordinates of k are in the reciprocal axes of the conventional cell.", "The remaining notes are on the crystal's structure and ground state.", "In a crystal of molecules, the gap in r²SCAN+rVV10 was typically 35 to 45% narrower than by G₀W₀ in our tests."], "structure": {"cell": {"a": 6.706, "b": 20.853, "c": 7.221, "beta": 94.86}, "sites": [["C", "4a", 0, 0.0081, 0], ["C", "4a", 0.0303, 0.3364, 0.6808], ["C", "4a", 0.0664, 0.0548, 0.4909], ["C", "4a", 0.114, 0.3583, 0.1535], ["C", "4a", 0.1459, 0.2562, 0.8475], ["C", "4a", 0.1831, 0.4742, 0.0899], ["C", "4a", 0.2486, 0.4106, 0.0892], ["C", "4a", 0.309, 0.4764, 0.5471], ["C", "4a", 0.4395, 0.3963, 0.0377], ["H", "4a", 0.0264, 0.3781, 0.262], ["H", "4a", 0.0345, 0.4849, 0.1298], ["H", "4a", 0.1914, 0.2991, 0.3506], ["H", "4a", 0.1777, 0.2248, 0.9644], ["H", "4a", 0.2162, 0.0656, 0.4548], ["H", "4a", 0.2651, 0.4266, 0.5522], ["H", "4a", 0.3622, 0.1905, 0.5598], ["H", "4a", 0.4528, 0.1198, 0.1412], ["H", "4a", 0.4912, 0.3471, 0.0419], ["O", "4a", 0.0855, 0.115, 0.9986], ["O", "4a", 0.2262, 0.3055, 0.2206], ["O", "4a", 0.2999, 0.0464, 0.909], ["N", "4a", 0.0409, 0.3119, 0.855], ["N", "4a", 0.1233, 0.2984, 0.5725], ["N", "4a", 0.1365, 0.06, 0.966], ["N", "4a", 0.1971, 0.2475, 0.6784], ["N", "4a", 0.4593, 0.1584, 0.505]], "relaxed_in": "r²SCAN+rVV10", "starting_structure": "a measured one from the Crystallography Open Database"}, "values": {"refractive_index_at_long_wavelengths": 1.74, "electronic_permittivity": 3.02, "refractive_index_at_589_nm": 1.79, "refractive_index_at_589_nm_by_polarisation": {"at 32° from c": 1.57, "at 27° from a": 1.87, "along b": 1.89}, "birefringence_at_long_wavelengths": 0.274, "birefringence_at_589_nm": 0.32, "abbe_number": 20, "onset_of_direct_absorption_at_1_per_μm_eV": 3.62, "onset_above_band_gap_eV": 0.01, "onset_of_direct_absorption_at_10_per_μm_eV": 3.76, "direct_absorption_at_589_nm_per_μm": 0, "efficiency_of_an_ideal_solar_cell_0.5_μm_thick_by_direct_absorption_percent": 0.8}, "ground_state": {"method": "r²SCAN+rVV10", "program": "dft", "energy_above_hull_meV_per_atom": 399, "magnetic_order": "none"}, "notes_on_the_results": {"notes": ["Every transition is moved up by 1.17 eV, which makes the least direct gap 3.62 eV, as in HSE06. That is also its band gap, to within 0.02 eV.", "The transition across r²SCAN+rVV10's least direct gap, at a point near k = (0.56, 0.01, −0.37), is weak: its Kane energy 2|p|²/m is 0.05 eV, as a mean over polarisations. No transition at that point up to 3.0 eV higher has a mean Kane energy of 1 eV.", "Some polarisation reaches 1 per μm at 3.62 eV, and at 3.76 eV all of them do, a spread of 0.14 eV. The first polarisation lies along b and the last at 25° from c, 90° apart.", "Up to 11 eV, the mean ε₂, smoothed by 0.1 eV, has 6 peaks, of which the lowest in energy and the most prominent are 0.89 at 3.8 eV, 2.4 at 4.7 eV, 2.7 at 5.9 eV and 3.3 at 7.4 eV."]}, "run_times": {"this_property": ["HSE06 single point with band energies (52 atoms, 36 k-points, bands at 4 k-points): 95 s on 32 vCPUs (Intel Xeon).", "r²SCAN+rVV10 single point with independent-particle optics (52 atoms, 36 k-points, 212 bands, k·p interpolation between the k-points): 44 s on 16 vCPUs (Intel Xeon).", "r²SCAN+rVV10 single point with independent-particle optics (52 atoms, 36 k-points, 1 k-point for the optics, 67 empty bands): 53 s on 16 vCPUs (Intel Xeon).", "Together these used 77 vCPU-minutes."]}}